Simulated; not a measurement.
{"formula": "HoPtGe", "space_group": "Pnma", "property": "orbital make-up of the electronic states", "method": {"name": "r²SCAN, with Löwdin's projections of the states", "program": "our DFT code", "known_error": "In our tests on 61 crystals, our DFT code and VASP agreed within 0.05 eV on a centre and 1 point on a share nine times in ten, but another choice of orbitals often changes a share by 10 to 60% of itself, and typically moves a centre by 0.1 eV, or by 0.3 for an early metal's d and 0.7 for a metal's p."}, "notes": ["Our DFT code projects the states on free atoms' orbitals, made orthogonal by Löwdin's method, and our own script averages over energy, so counts and shares are approximate.", "A shell's centre is the mean energy of the middle 80% of its filled states, over all its element's atoms, and its marks are the means around their 10% and 90% points. Its count includes its share of the bonds, so a formally empty shell has one too.", "Energies are from the Fermi level, and states are counted down to −12 eV, or −17 for Ho 5d, Ge 4s and Ge 4p. A shell may have gaps between its marks, so its centre is a mean and needn't be a level. Weight in a distant band can pull a mark far out, and the centre too.", "Densities of states are of both spins, and are converged to about 5%, except beside narrow peaks and in dips. Those at the Fermi level are averaged over about 0.1 eV, so beside a steep edge they take in its tail.", "The rest of the states lies in shells that aren't named, such as most elements' outer s, or in no orbital, as between the atoms. Most metals' empty p shells aren't projected on, so their neighbours' counts and shares take in part of that weight.", "The d shell of Ho is wide enough to take in part of the neighbours' states, so its weight in the filled states and at the Fermi level can be too high.", "These states are calculated without spin–orbit coupling, which would split Pt 5d.", "The remaining notes are on the crystal's structure and ground state.", "A real form can lie above another if it is made at high pressure or temperature. DFT can also misrank two forms, as r²SCAN puts rutile above anatase, and hcp Co above bcc.", "Ho is calculated as trivalent, with its 4f electrons held in the core, so their moment and levels are left out. Its PAW file is pslibrary's, regenerated with an added f projector that was set by agreement with VASP.", "The ground state's values with spin–orbit coupling are our DFT code's without it, plus the changes that VASP finds in r²SCAN, since our DFT code can't add it with our PAW files that hold 4f electrons in the core."], "caution": "The crystal's structure or ground state is in some doubt; see the notes after the results.", "values": {"filled_shells": {"Ho 5d": {"electrons_per_atom": 2.1, "centre_eV": -2.99, "lower_mark_eV": -7.8, "upper_mark_eV": -0.4}, "Pt 5d": {"electrons_per_atom": 8.9, "centre_eV": -3.82, "lower_mark_eV": -5.2, "upper_mark_eV": -2.1}, "Ge 4s": {"electrons_per_atom": 1.4, "centre_eV": -9.21, "lower_mark_eV": -10.5, "upper_mark_eV": -3.3}, "Ge 4p": {"electrons_per_atom": 3.0, "centre_eV": -3.38, "lower_mark_eV": -5.9, "upper_mark_eV": -0.6}}, "states_at_the_fermi_level_per_eV_per_atom": 0.38, "mean_states_per_eV_per_atom_in_ranges_from_the_fermi_level": {"−1.5 to 0 eV": 0.54, "−0.3 to 0 eV": 0.43, "0 to 0.3 eV": 0.34, "0 to 1.5 eV": 0.4}, "shares_at_the_fermi_level_percent": {"Ho 5d": 40, "Ge 4p": 31, "Pt 5d": 20, "Ge 4s": 2, "the rest": 8}, "states_at_the_fermi_level_per_eV_per_atom_of_its_element": {"Ho 5d": 0.46, "Pt 5d": 0.23, "Ge 4s": 0.025, "Ge 4p": 0.35}}, "structure": {"cell": {"a": 6.981, "b": 4.335, "c": 7.551}, "sites": [["Ho", "4c", 0.0034, 0.25, 0.2044], ["Pt", "4c", 0.2949, 0.25, 0.9164], ["Ge", "4c", 0.1899, 0.25, 0.5893]], "relaxed_in": "r²SCAN", "starting_structure": "a calculated one from the Materials Project"}, "ground_state": {"method": "r²SCAN", "program": "our DFT code", "energy_above_hull_meV_per_atom": 6, "magnetic_order_without_4f_moments": "none"}, "notes_on_the_results": {"notes": ["Within 1.5 eV of the Fermi level the density of states, per eV and atom and averaged over about 0.1 eV, is highest (0.96) at +1.30 eV. Within 1.5 eV of the Fermi level it is lowest (0.21) at +0.80 eV.", "The remaining notes are on the crystal's structure and ground state.", "The crystal lies 6 meV per atom above another structure of this formula, one built by analogy with a form of HoPdGe, in space group Pmmn."]}, "run_times": {"this_property": ["Our DFT code, r²SCAN single point with density of states (12 atoms, 200 k-points, 1,350-point k-mesh for the density of states): 34 s on 16 vCPUs (AMD EPYC)."]}}